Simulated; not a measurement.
{"formula": "Nd2Be2SiO7", "space_group": "P-42_1m", "property": "band gap under pressure", "method": {"name": "r²SCAN, from cells of slightly less and more volume with the shape and atoms relaxed, at 0 K", "program": "our DFT code", "known_error": "In our tests of r²SCAN on nine mostly stiff crystals without moments, the gap's dE/d ln V was on average 1.0 eV from the measured one and its dE/dP 7 meV per GPa, though a soft crystal's error per GPa can be many times that; none of those tests used our PAW files with 4f in the core."}, "notes": ["With 4f held in the core, the band edges are those of the other electrons, and the real crystal may have a 4f level between them.", "The remaining notes are on the crystal's structure and ground state.", "Nd is calculated as trivalent, with its 4f electrons held in the core, so their moment and levels are left out. Its PAW file is pslibrary's, regenerated with an added f projector that was set by agreement with VASP.", "The gap in r²SCAN is usually too narrow, but the 4f levels that are left out, above all Pr's and Tb's, can really lie inside a wide gap, and make the real one narrower still."], "caution": "Some of these results are doubtful; see the notes after them.", "structure": {"cell": {"a": 7.471, "c": 4.872}, "sites": [["Nd", "4e", 0.1604, 0.6604, 0.494], ["Be", "4e", 0.365, 0.865, 0.0359], ["Si", "2a", 0, 0, 0], ["O", "2c", 0, 0.5, 0.8312], ["O", "4e", 0.3592, 0.8592, 0.7128], ["O", "8f", 0.0766, 0.1641, 0.8103]], "relaxed_in": "r²SCAN", "starting_structure": "a measured one from the Crystallography Open Database"}, "values": {"gap_slope_with_pressure_meV_per_GPa": null, "gap_slope_with_log_volume_eV": null, "least_direct_gap_slope_with_log_volume_eV": -1.28, "hydrostatic_bulk_modulus_GPa": 166}, "ground_state": {"method": "r²SCAN", "program": "our DFT code", "energy_above_hull_meV_per_atom": 0, "band_gap_eV": 5.63, "magnetic_order_without_4f_moments": "none"}, "notes_on_the_results": {"notes": ["With 2% less and more volume (steps of 0.02 in ln V), and the shape and atoms relaxed, the pressure changes by +3.46 and −3.18 GPa, which is a bulk modulus of 166 GPa. Each 1% of volume changes a by 0.31% and c by 0.39%.", "The r²SCAN gap changes by +23 meV when squeezed and by −39 meV when stretched. Those make no single slope, as the top of the valence bands moves to another k-point when stretched. The squeezed side alone gives a dE/d ln V of −1.13 eV and the stretched side −1.93, and neither counts as a result.", "The least direct gap changes by +23 meV when squeezed and by −29 meV when stretched, so its dE/d ln V is −1.28 eV and its dE/dP is 7.7 meV per GPa."]}, "run_times": {"this_property": ["Our DFT code, r²SCAN relaxation in a fixed cell, 5 runs (24 atoms, 144 k-points): from 11 s (1 step) to 28 s (4 steps) on 16 vCPUs (AMD EPYC), summing to 1.7 min.", "Our DFT code, r²SCAN single point with band energies, 3 runs (24 atoms, 45 k-points, bands at 31 k-points): 12 s each on 16 vCPUs (AMD EPYC), summing to 36 s.", "Together these used 37 vCPU-minutes."]}}